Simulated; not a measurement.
{"formula": "Rb2Zn(H2P2O7)2·2H2O", "space_group": "P-1", "property": "electronic permittivity and Born charges", "method": {"name": "HSE06 perturbation theory, with the ions held, on the structure from r²SCAN", "program": "dft", "known_error": "In our tests of HSE06 on 19 crystals without moments, the electronic permittivity was typically 2% from the measured one, and at worst 35% too low, but no tested crystal was molecular or hydrogen-bonded."}, "notes": ["The indices and the reflectance, at normal incidence, hold well below the gap and above the vibrations, and the polarisability is by Clausius and Mossotti's relation. A single permittivity is a mean over directions, and the single index and the reflectance follow from the mean electronic permittivity. The principal indices are listed lowest first, and the birefringence is their spread.", "Tensors have x along a and y in the plane of a and b, and a Born tensor is that of the atom at its site's listed position, with a row for each direction of the field. An element's sites are numbered in the structure's order.", "The structure's stability wasn't tested in HSE06.", "The remaining notes are on the crystal's structure and ground state.", "The gap in r²SCAN is typically 20 to 30% too narrow, by our tests."], "values": {"electronic_permittivity": 2.27, "refractive_index": 1.51, "principal_refractive_indices": [1.494, 1.5, 1.527], "birefringence": 0.033, "reflectance_below_the_gap": 0.041, "electronic_polarisability_Å3_per_formula_unit": 26.3, "electronic_permittivity_tensor": [[2.3, 0.02, 0.04], [0.02, 2.24, 0], [0.04, 0, 2.27]], "born_charges_e": [{"site": "Rb", "mean": 1.27, "tensor": [[1.3, -0.07, 0.03], [-0.07, 1.27, 0.03], [0.04, 0, 1.24]]}, {"site": "Zn", "mean": 2.33, "tensor": [[2.09, 0.08, 0.09], [0.02, 2.61, 0.29], [0.12, 0.2, 2.3]]}, {"site": "H1", "mean": 0.59, "tensor": [[0.53, 0.27, 0.1], [0.36, 0.91, 0.19], [0.09, 0.13, 0.31]]}, {"site": "H2", "mean": 0.62, "tensor": [[0.32, 0, 0.08], [-0.03, 0.35, 0.15], [-0.03, 0.28, 1.19]]}, {"site": "H3", "mean": 0.81, "tensor": [[0.41, -0.07, 0.3], [-0.22, 0.44, -0.65], [0.4, -0.21, 1.57]]}, {"site": "H4", "mean": 0.91, "tensor": [[1.96, 0.67, 0.06], [0.36, 0.44, 0.02], [-0.02, -0.02, 0.32]]}, {"site": "P1", "mean": 3.29, "tensor": [[3.65, -0.14, 0.21], [0.04, 3.08, 0.14], [0.29, -0.28, 3.15]]}, {"site": "P2", "mean": 3.33, "tensor": [[3.51, -0.19, -0.14], [0, 3.44, -0.21], [-0.19, -0.1, 3.03]]}, {"site": "O1", "mean": -1.13, "tensor": [[-0.85, -0.14, -0.13], [-0.14, -1.22, -0.03], [-0.06, -0.09, -1.33]]}, {"site": "O2", "mean": -1.66, "tensor": [[-2.88, 0.41, -0.04], [0.35, -0.96, -0.02], [-0.07, 0.01, -1.13]]}, {"site": "O3", "mean": -1.51, "tensor": [[-1.38, -0.17, -0.24], [-0.23, -1.66, -0.56], [-0.25, -0.4, -1.5]]}, {"site": "O4", "mean": -1.64, "tensor": [[-2.04, -0.1, -0.64], [-0.06, -1.01, 0.03], [-0.44, 0.11, -1.87]]}, {"site": "O5", "mean": -1.42, "tensor": [[-1.05, -0.25, -0.06], [-0.15, -1.61, 0.66], [-0.12, 0.55, -1.62]]}, {"site": "O6", "mean": -1.62, "tensor": [[-1.16, 0.02, -0.17], [-0.08, -2.07, 0.61], [-0.14, 0.42, -1.63]]}, {"site": "O7", "mean": -1.49, "tensor": [[-1.27, 0.03, 0.02], [0.04, -1.83, -0.52], [0.01, -0.51, -1.36]]}, {"site": "O8", "mean": -1.5, "tensor": [[-2.09, -0.32, 0.58], [-0.19, -0.89, 0.02], [0.43, 0.01, -1.52]]}]}, "structure": {"cell": {"a": 6.93, "b": 7.382, "c": 7.735, "alpha": 81.46, "beta": 70.85, "gamma": 85.33}, "sites": [["Rb", "2i", 0.4023, 0.7777, 0.2084], ["Zn", "1a", 0, 0, 0], ["H", "2i", 0.1163, 0.3208, 0.7902], ["H", "2i", 0.1208, 0.1861, 0.6478], ["H", "2i", 0.2369, 0.4639, 0.0424], ["H", "2i", 0.4239, 0.2338, 0.4176], ["P", "2i", 0.1551, 0.2324, 0.2576], ["P", "2i", 0.2616, 0.6951, 0.7457], ["O", "2i", 0.0537, 0.2125, 0.7747], ["O", "2i", 0.0864, 0.7339, 0.6475], ["O", "2i", 0.1908, 0.1147, 0.1064], ["O", "2i", 0.2345, 0.1562, 0.4134], ["O", "2i", 0.2462, 0.4255, 0.1724], ["O", "2i", 0.2373, 0.5015, 0.8444], ["O", "2i", 0.2537, 0.8418, 0.8633], ["O", "2i", 0.4533, 0.7084, 0.5691]], "relaxed_in": "r²SCAN", "starting_structure": "a calculated one from the Materials Project"}, "ground_state": {"method": "r²SCAN", "program": "dft", "energy_above_hull_meV_per_atom": 0, "magnetic_order": "none"}, "run_times": {"this_property": ["HSE06 single point (31 atoms, 8 k-points): 21 s on 16 vCPUs (Intel Xeon).", "HSE06 DFPT permittivity and Born charges with their ground state (31 atoms, 8 k-points, further k-points of its own for the field's response): 99 s on 16 vCPUs (Intel Xeon).", "Together these used 32 vCPU-minutes."]}}